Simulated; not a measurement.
{"formula": "CoRu7", "space_group": "P-6m2", "property": "electric field gradients and quadrupole couplings", "method": {"name": "r²SCAN", "program": "dft", "known_error": "In our tests on 74 crystals, none a known magnet or with a U, 83 quadrupole couplings lay typically 10% from the measured ones, but small ones can be far off, and in four salts with nearly degenerate d orbitals Fe's Mössbauer splittings were mostly 1.6 to 3 times too large."}, "notes": ["The gradients are for atoms at rest. Vzz is the tensor's principal value of largest size. A coupling is the size of eQVzz/h, for the isotope's tabulated quadrupole moment Q (Stone, IAEA, INDC(NDS)-0833, 2021). A site's number counts its element's sites in the structure's order.", "The remaining notes are on the crystal's structure and ground state.", "r²SCAN puts the magnetic metals Cr, Fe and Co too low in energy beside many of their compounds, so one that has been made can seem unstable, most of all where that element is among its competing phases.", "r²SCAN can give a metal moments that are too large, or that the real one lacks, and can choose the wrong order."], "caution": "Some of these results are doubtful; see the notes after them.", "values": {"sites": {"Co": {"Vzz_1e21_V_per_m2": -1.29, "asymmetry": 0.2, "Vzz_axis": "along c", "isotope": "59Co", "quadrupole_coupling_size_MHz": 13.1, "highest_NQR_line_MHz": 2.8}, "Ru1": {"Vzz_1e21_V_per_m2": -0.51, "asymmetry": 0.05, "isotope": "101Ru", "quadrupole_coupling_size_MHz": 5.67, "highest_NQR_line_MHz": 1.7}, "Ru2": {"Vzz_1e21_V_per_m2": 1.74, "asymmetry": 0.55, "isotope": "101Ru", "quadrupole_coupling_size_MHz": 19.3, "highest_NQR_line_MHz": 5.51}, "Ru3": {"Vzz_1e21_V_per_m2": -1.16, "asymmetry": 0.07, "isotope": "101Ru", "quadrupole_coupling_size_MHz": 12.9, "highest_NQR_line_MHz": 3.85}}}, "structure": {"cell": {"a": 5.368, "c": 4.224}, "sites": [["Co", "1a", 0, 0, 0], ["Ru", "1d", "1/3", "2/3", 0.5], ["Ru", "3j", 0.5001, 0.4999, 0], ["Ru", "3k", 0.838, 0.162, 0.5]], "relaxed_in": "r²SCAN", "starting_structure": "an ordered model of a disordered alloy, made by putting other elements into a structure from the Materials Project or the Crystallography Open Database and relaxing it with the learned potential PET-OMat"}, "ground_state": {"method": "r²SCAN", "program": "dft", "energy_above_hull_meV_per_atom": 77, "magnetic_order": "antiferromagnetic"}, "notes_on_the_results": {"notes": ["By Löwdin's projections, Co's d orbitals hold 7.72 electrons, and dxy + dx²−y² − (dxz + dyz)/2 − dz² is −0.01, with z along the axis of Vzz. These counts move charge from anions to cations, so they compare only between sites with like neighbours, and to about 0.03 electron. A positive imbalance makes Vzz more positive, but uneven p orbitals, which aren't counted, often outweigh it.", "At Ru1, Ru2 and Ru3, a coarser mesh of k-points may change the gradient by up to a quarter, or by 0.04 × 10²¹ V/m² where it is small.", "The gradients are those of the magnetic state, whose order, uneven filling of the orbitals or slight distortion can give a site a gradient or an asymmetry that the structure's symmetry forbids. Where it makes a site's atoms differ, the largest is given. Vzz runs from +1.33 to +1.74 at Ru2 and from −1.16 to −0.97 at Ru3. An NQR line leaves out the hyperfine field of that order, which would split it.", "The remaining notes are on the crystal's structure and ground state.", "A non-collinear magnetic order, of which none was calculated, is likely to be lower."]}, "run_times": {"this_property": ["r²SCAN single point with electric field gradients, 2 runs (16 atoms, spin-polarised): 67 s (432 k-points) and 3.1 min (880 k-points) on 16 vCPUs.", "r²SCAN single point (16 atoms, 432 k-points, spin-polarised): 63 s on 16 vCPUs (AMD EPYC).", "Together these used 85 vCPU-minutes."]}}